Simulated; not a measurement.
{"formula": "SrNi9P5", "space_group": "P6_3/mmc", "property": "orbital make-up of the electronic states", "method": {"name": "r²SCAN, with Löwdin's projections of the states", "program": "our DFT code", "known_error": "In our tests on 61 crystals, our DFT code and VASP agreed within 0.05 eV on a centre and 1 point on a share nine times in ten, but another choice of orbitals often changes a share by 10 to 60% of itself, and typically moves a centre by 0.1 eV, or by 0.3 for an early metal's d and 0.7 for a metal's p."}, "notes": ["Our DFT code projects the states on free atoms' orbitals, made orthogonal by Löwdin's method, and our own script averages over energy, so counts and shares are approximate.", "A shell's centre is the mean energy of the middle 80% of its filled states, over all its element's atoms, and its marks are the means around their 10% and 90% points. Its count includes its share of the bonds, so a formally empty shell has one too.", "Energies are from the Fermi level, and states are counted down to −12 eV, or −17 for P 3p. A shell may have gaps between its marks, so its centre is a mean and needn't be a level. Weight in a distant band can pull a mark far out, and the centre too.", "Densities of states are of both spins, and are converged to about 5%, except beside narrow peaks and in dips. Those at the Fermi level are averaged over about 0.1 eV, so beside a steep edge they take in its tail.", "The rest of the states lies in shells that aren't named, such as most elements' outer s, or in no orbital, as between the atoms. Most metals' empty p shells aren't projected on, so their neighbours' counts and shares take in part of that weight.", "The empty d shell of Sr is projected on for the shares, and not for the counts.", "The d shell of Sr is wide enough to take in part of the neighbours' states, so its weight at the Fermi level can be too high."], "structure": {"cell": {"a": 6.458, "c": 10.688}, "sites": [["Sr", "2a", 0, 0, 0], ["Ni", "6h", 0.2029, 0.4058, 0.25], ["Ni", "12k", 0.4642, 0.9284, 0.6077], ["P", "4f", "1/3", "2/3", 0.0611], ["P", "6h", 0.8263, 0.6526, 0.25]], "relaxed_in": "r²SCAN", "starting_structure": "a calculated one from the Materials Project"}, "values": {"filled_shells": {"Ni 3d": {"electrons_per_atom": 8.9, "centre_eV": -2.45, "lower_mark_eV": -4.7, "upper_mark_eV": -1.0}, "P 3p": {"electrons_per_atom": 3.9, "centre_eV": -5.18, "lower_mark_eV": -7.3, "upper_mark_eV": -1.6}}, "states_at_the_fermi_level_per_eV_per_atom": 0.54, "mean_states_per_eV_per_atom_in_ranges_from_the_fermi_level": {"−1.5 to 0 eV": 0.93, "−0.3 to 0 eV": 0.57, "0 to 0.3 eV": 0.44, "0 to 1.5 eV": 0.35}, "shares_at_the_fermi_level_percent": {"Ni 3d": 64, "P 3p": 23, "Sr 4d": 6, "the rest": 7}, "states_at_the_fermi_level_per_eV_per_atom_of_its_element": {"Sr 4d": 0.48, "Ni 3d": 0.58, "P 3p": 0.37}}, "ground_state": {"method": "r²SCAN", "program": "our DFT code", "energy_above_hull_meV_per_atom": 0, "magnetic_order": "none"}, "notes_on_the_results": {"notes": ["Within 1.5 eV of the Fermi level the density of states, per eV and atom and averaged over about 0.1 eV, is highest (1.83) at the lower end of that range. Within 1.5 eV of the Fermi level it is lowest (0.28) at +0.95 eV."]}, "run_times": {"this_property": ["Our DFT code, r²SCAN single point with density of states, 2 runs (30 atoms, 196 k-points, 864-point k-mesh for the density of states): 55 s to 2.5 min each on 16 vCPUs (AMD EPYC).", "Of these, the runs added for the analysis of the shells (methods run: r²SCAN) used 15 vCPU-minutes.", "Of these, the runs added for the analysis of the Fermi level (methods run: r²SCAN) used 39 vCPU-minutes.", "A calculation may also rest on runs that weren't added for it."]}}